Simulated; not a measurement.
{"formula": "Cu2PS5", "space_group": "P1", "property": "refractive index and optical absorption", "method": {"name": "r²SCAN+rVV10 by independent particles, moved to HSE06's gap, without excitons, local fields, phonons or spin–orbit coupling", "program": "dft", "known_error": "We have no test on magnets, and in our tests on 54 other crystals with direct gaps over 1.2 eV, it missed the refractive index measured below the gap by 3% on average."}, "notes": ["The onsets share the error of HSE06's gap. We have no test on such magnets, and in our tests on 44 magnetic insulators of 3d metals HSE06 missed the measured gap by 0.7 eV on average.", "The remaining notes are on the crystal's structure and ground state.", "r²SCAN+rVV10 can choose the wrong magnetic order, or give one to a crystal that really has none."], "caution": "Some of these results are doubtful; see the notes after them.", "values": {"refractive_index_at_long_wavelengths": 3.32, "electronic_permittivity": 11.3, "refractive_index_at_589_nm": 1.69, "refractive_index_at_589_nm_by_polarisation": {"at 23° from c": 1.07, "at 27° from b": 1.93, "at 62° from a": 2.07}, "birefringence_at_long_wavelengths": 1.316, "birefringence_at_589_nm": 1.005, "abbe_number": null, "onset_of_direct_absorption_at_1_per_μm_eV": 1.14, "onset_above_band_gap_eV": 0.11, "onset_of_direct_absorption_at_10_per_μm_eV": 1.17, "direct_absorption_at_589_nm_per_μm": 19, "efficiency_of_an_ideal_solar_cell_0.5_μm_thick_by_direct_absorption_percent": 29.3}, "structure": {"cell": {"a": 4.888, "b": 5.995, "c": 6.19, "alpha": 97.47, "beta": 105.74, "gamma": 108.43}, "sites": [["Cu", "1a", 0, 0, 0], ["Cu", "1a", 0.1512, 0.6186, 0.3751], ["P", "1a", 0.16, 0.5348, 0.8255], ["S", "1a", 0.2249, 0.3359, 0.575], ["S", "1a", 0.398, 0.9554, 0.2748], ["S", "1a", 0.589, 0.7639, 0.0978], ["S", "1a", 0.9129, 0.3469, 0.0097], ["S", "1a", 0.9875, 0.7664, 0.6772]], "relaxed_in": "r²SCAN+rVV10", "starting_structure": "a calculated one from the Alexandria database"}, "ground_state": {"method": "r²SCAN+rVV10", "program": "dft", "energy_above_hull_meV_per_atom": 88, "magnetic_order": "antiferromagnetic"}, "notes_on_the_results": {"notes": ["Every transition is moved up by 0.83 eV, which makes the least direct gap 1.14 eV, as in HSE06. The band gap in HSE06 is 1.04 eV, and without phonons nothing is absorbed between the two.", "The transition across r²SCAN+rVV10's least direct gap is weak: its Kane energy 2|p|²/m is 0.20 eV, as a mean over polarisations. No transition at that point up to 3.0 eV higher has a mean Kane energy of 1 eV. But absorption is strong just above that gap, so the transition across the least direct gap doesn't describe the edge.", "The polarisations' onsets lie close together: their spread, from where one reaches 1 per μm to where all do, is 0.02 eV.", "Up to 8 eV, the mean ε₂, smoothed by 0.1 eV, has peaks of 21 at 1.3 eV and 6.7 at 5.5 eV.", "Light of 589 nm lies above the direct gap, so the index there is the real part of a complex one, which we haven't tested and which can change fast with the wavelength. The mean index rises by 0.3770 from 656 to 486 nm, for an Abbe number of 1.8, which doesn't count, since the crystal absorbs at or near those wavelengths.", "The mean indices, the absorption, its onsets and the efficiency are from n and k averaged over the three principal polarisations, whose permittivities are the eigenvalues of the complex tensor. The electronic permittivity is the mean of those eigenvalues in the static limit, and so needn't be the mean index squared. At 589 nm the three polarisations have indices of 1.08, 1.97 and 2.02, and coefficients 4πk/λ of 33, 17 and 6.9 per μm. The principal polarisations aren't all linear here, so their indices differ from those of linear ones, which give the birefringence. Where the polarisations differ much, a real film or powder can be far from their mean, depending on its grains' size and orientation. Strong transitions at lower photon energies push at least one polarisation's ε₁ near or below zero there. Local fields and those transitions' lifetimes would move and weaken that resonance, so the values at this wavelength are only rough.", "Sunlight (AM1.5G) offers 46.2 mA/cm² above the band gap of 1.04 eV, of which a film 500 nm thick on a mirror, with no reflection at its front, absorbs 42.7 by direct transitions. With only the radiative loss of a perfect absorber with that gap, a film's efficiency would be 29.3%. That is as uncertain as the absorption near the edge.", "The shift exceeds the gap that it corrects, so the strength of the absorption near the edge is uncertain. Where that absorption is strong, the index is uncertain too, even at long wavelengths. In a magnet one shift for all transitions is crude, and those within an ion's own shell, which colour many such crystals, are missing. Local fields, which are strong in a molecule or a molecular ion, would lower the index most along its bonds, and can halve the birefringence.", "The remaining notes are on the crystal's structure and ground state.", "The crystal's relaxation moved far from the starting structure.", "The crystal's strongest bonds, judged by their lengths, formed layers before its relaxation, and now form a three-dimensional network.", "In r²SCAN+rVV10, a gap as narrow as this crystal's is often half the real one, or less."]}, "run_times": {"this_property": ["HSE06 single point with band energies (16 atoms, 24 k-points, bands at 7 k-points, spin-polarised): 50 s on 16 vCPUs (AMD EPYC).", "r²SCAN+rVV10 single point with independent-particle optics (16 atoms, 120 k-points, 135 bands, k·p interpolation between the k-points, spin-polarised): 88 s on 16 vCPUs (AMD EPYC).", "r²SCAN+rVV10 single point with independent-particle optics (16 atoms, 120 k-points, 1 k-point for the optics, 20 empty bands, spin-polarised): 1.9 min on 16 vCPUs (AMD EPYC).", "Together these used 68 vCPU-minutes."]}}